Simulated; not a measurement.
{"formula": "Na2Ca3I8", "space_group": "C2/m", "property": "effective masses", "method": {"name": "r²SCAN+rVV10 without spin–orbit coupling or phonons, as the bare bands' conductivity masses, averaged over each edge's carriers at 300 K", "program": "The DFT code and BoltzTraP2 26.3.1", "known_error": "In our tests against HSE06 with spin–orbit coupling, r²SCAN's mean masses were 8% off for the electrons of 12 semiconductors and 13% off for the holes of nine, which were mostly too light."}, "notes": ["A carrier's mass is the harmonic mean over directions.", "The distance to the next band is the least at one k-point, among the states within 0.1 eV of the edge.", "Spin–orbit coupling on its heavy atoms can change the masses markedly.", "Coordinates of k are in the reciprocal axes of the conventional cell.", "The remaining notes are on the crystal's structure and ground state.", "The gap of a halide in r²SCAN+rVV10 is typically 25 to 35% too narrow, by our tests.", "With spin–orbit coupling a gap in r²SCAN+rVV10 is usually too narrow, so it needn't be nearer the real one than the gap without."], "caution": "Some of these results are doubtful; see the notes after them.", "structure": {"cell": {"a": 14.514, "b": 9.037, "c": 7.749, "beta": 91.28}, "sites": [["Na", "4i", 0.274, 0, 0.9816], ["Ca", "2a", 0, 0, 0], ["Ca", "4h", 0, 0.2548, 0.5], ["I", "4i", 0.1226, 0, 0.3357], ["I", "4i", 0.3758, 0, 0.64], ["I", "8j", 0.1256, 0.2373, 0.8347]], "relaxed_in": "r²SCAN+rVV10", "starting_structure": "a calculated one from the Alexandria database"}, "values": {"electron_mass_mₑ": 1.2, "electron_masses_by_direction_mₑ": {"normal to the ab plane": 0.75, "along b": 0.96, "along a": 5.5}, "electron_density_of_states_mass_mₑ": 2.5, "effective_density_of_conduction_states_at_300_K_per_cm3": 1e+20, "conduction_bottom_at": "near k = (0.77, 0, −0.48)", "distance_to_the_next_conduction_band_eV": 0.05, "hole_mass_mₑ": 2.1, "hole_masses_by_direction_mₑ": {"at 13° from the normal to the bc plane": 1.0, "at 13° from c": 3.8, "along b": 5.7}, "hole_density_of_states_mass_mₑ": 2.7, "effective_density_of_valence_states_at_300_K_per_cm3": 1.1e+20, "valence_top_at": "Γ", "distance_to_the_next_valence_band_eV": 0.02}, "ground_state": {"method": "r²SCAN+rVV10", "program": "dft", "energy_above_hull_meV_per_atom": 27, "magnetic_order": "none"}, "notes_on_the_results": {"notes": ["HSE06 puts the conduction bottom at zone-boundary point k = (1, 0, −0.5), so the electrons' masses may differ from these.", "The remaining notes are on the crystal's structure and ground state.", "The crystal's relaxation moved far from the starting structure."]}, "run_times": {"this_property": ["r²SCAN+rVV10 single point with band energies, 5 runs (13 atoms, 24 k-points): from 14 s (bands at 40 k-points) to 73 s (bands at 320 k-points) on 16 vCPUs (Intel Xeon), summing to 3.9 min.", "r²SCAN+rVV10 single point with band energies (13 atoms, 24 k-points, bands at 1 k-point): 19 s on 4 vCPUs (Intel Xeon).", "BoltzTraP2, band interpolation and Boltzmann transport (13 atoms, 8 bands, 547 irreducible k-points): 7 s on 4 vCPUs (AMD EPYC).", "Together these used 65 vCPU-minutes."]}}